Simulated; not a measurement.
{"formula": "MgTiCu4In2", "space_group": "P4/mmm", "property": "magnetic moments under pressure", "method": {"name": "r²SCAN, from cells of slightly less and more volume with the shape and atoms relaxed, at 0 K", "program": "dft", "known_error": "In our tests of r²SCAN on three strongly magnetic metals, the net moment's fall with pressure was within 12% of the measured one in two of them, but three times too small in YFe₂, and in 29 crystals whose d ln m/d ln V was 1 or more, another meta-GGA found no magnetic order in half, and typically differed by a factor of two in the rest."}, "caution": "The crystal's structure or ground state is in some doubt; see the notes after the results.", "structure": {"cell": {"a": 4.408, "c": 6.297}, "sites": [["Mg", "1a", 0, 0, 0], ["Ti", "1d", 0.5, 0.5, 0.5], ["Cu", "4i", 0, 0.5, 0.2591], ["In", "1b", 0, 0, 0.5], ["In", "1c", 0.5, 0.5, 0]], "relaxed_in": "r²SCAN", "starting_structure": "a calculated one from the Open Quantum Materials Database"}, "values": {"log_moment_slope_with_log_volume": 2.36, "hydrostatic_bulk_modulus_GPa": 107}, "ground_state": {"method": "r²SCAN", "program": "dft", "energy_above_hull_meV_per_atom": 35, "magnetic_order": "antiferromagnetic"}, "notes_on_the_results": {"notes": ["With 2% less and more volume (steps of 0.02 in ln V), and the shape and atoms relaxed, in the same magnetic order, the pressure changes by +2.25 and −2.04 GPa, which is a bulk modulus of 107 GPa. Each 1% of volume changes a by 0.35% and c by 0.31%.", "The integral of the spin density's size, which is 0.14 μB per atom, changes by −4.80% when squeezed and by +4.63% when stretched, so d ln m/d ln V is 2.36.", "The remaining notes are on the crystal's structure and ground state.", "Only some starts reach its moments, and DFT often gives such a metal moments that the real one lacks, so this one's may not be real."]}, "run_times": {"this_property": ["r²SCAN relaxation in a fixed cell, 5 runs (16 atoms, 392 k-points, spin-polarised): from 26 s (1 step) to 80 s (3 steps) on 16 vCPUs, summing to 3.7 min."]}}